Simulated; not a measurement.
{"formula": "TiNb2Rh3", "space_group": "Cmmm", "property": "orbital make-up of the electronic states", "method": {"name": "r²SCAN, with Löwdin's projections of the states", "program": "our DFT code", "known_error": "In our tests on 61 crystals, our DFT code and VASP agreed within 0.05 eV on a centre and 1 point on a share nine times in ten, but another choice of orbitals often changes a share by 10 to 60% of itself, and typically moves a centre by 0.1 eV, or by 0.3 for an early metal's d and 0.7 for a metal's p."}, "notes": ["Our DFT code projects the states on free atoms' orbitals, made orthogonal by Löwdin's method, and our own script averages over energy, so counts and shares are approximate.", "A shell's centre is the mean energy of the middle 80% of its filled states, over all its element's atoms, and its marks are the means around their 10% and 90% points. Its count includes its share of the bonds, so a formally empty shell has one too.", "Energies are from the Fermi level, and states are counted down to −12 eV, or −17 for Ti 3d and Nb 4d. A shell may have gaps between its marks, so its centre is a mean and needn't be a level. Weight in a distant band can pull a mark far out, and the centre too.", "Densities of states are of both spins, and are converged to about 5%, except beside narrow peaks and in dips. Those at the Fermi level are averaged over about 0.1 eV, so beside a steep edge they take in its tail.", "The rest of the states lies in shells that aren't named, such as most elements' outer s, or in no orbital, as between the atoms. Most metals' empty p shells aren't projected on, so their neighbours' counts and shares take in part of that weight."], "values": {"filled_shells": {"Ti 3d": {"electrons_per_atom": 2.7, "centre_eV": -2.73, "lower_mark_eV": -4.9, "upper_mark_eV": -0.4}, "Nb 4d": {"electrons_per_atom": 4.1, "centre_eV": -2.67, "lower_mark_eV": -5.0, "upper_mark_eV": -0.5}, "Rh 4d": {"electrons_per_atom": 8.2, "centre_eV": -3.36, "lower_mark_eV": -4.9, "upper_mark_eV": -1.6}}, "states_at_the_fermi_level_per_eV_per_atom": 0.73, "mean_states_per_eV_per_atom_in_ranges_from_the_fermi_level": {"−1.5 to 0 eV": 0.75, "−0.3 to 0 eV": 0.57, "0 to 0.3 eV": 1.0, "0 to 1.5 eV": 1.08}, "shares_at_the_fermi_level_percent": {"Nb 4d": 35, "Ti 3d": 30, "Rh 4d": 26, "the rest": 8}, "states_at_the_fermi_level_per_eV_per_atom_of_its_element": {"Ti 3d": 1.32, "Nb 4d": 0.78, "Rh 4d": 0.39}}, "structure": {"cell": {"a": 4.108, "b": 12.331, "c": 7.299}, "sites": [["Ti", "4i", 0, 0.3314, 0], ["Nb", "2a", 0, 0, 0], ["Nb", "2d", 0, 0, 0.5], ["Nb", "4j", 0, 0.3334, 0.5], ["Rh", "4l", 0, 0.5, 0.2313], ["Rh", "8n", 0, 0.1674, 0.2287]], "relaxed_in": "r²SCAN", "starting_structure": "a calculated one from the Alexandria database"}, "ground_state": {"method": "r²SCAN", "program": "our DFT code", "energy_above_hull_meV_per_atom": 49, "magnetic_order": "none"}, "notes_on_the_results": {"notes": ["Within 1.5 eV of the Fermi level the density of states, per eV and atom and averaged over about 0.1 eV, is highest (1.27) at the upper end of that range. Within 1.5 eV of the Fermi level it is lowest (0.55) at −0.20 eV."]}, "run_times": {"this_property": ["Our DFT code, r²SCAN single point with density of states (12 atoms, 405 k-points, 2,601-point k-mesh for the density of states): 70 s on 16 vCPUs (Intel Xeon)."]}}